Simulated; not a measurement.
{"formula": "Sr2Au4Ge3Si", "space_group": "P-4m2", "property": "plasma frequency and Fermi velocity", "method": {"name": "r²SCAN", "program": "The DFT code and BoltzTraP2 26.3.1", "known_error": "In our tests on 28 metals, its plasma frequencies missed the measured ones by 13% in the median and were mostly too high, most of all in the magnets Fe and FeSn, at 1.7 and 2.6 times the measured."}, "notes": ["BoltzTraP2 interpolated the bands from 654 irreducible k-points. The sums over the Fermi surface are at 300 K, without spin–orbit coupling. The plasma frequency is Drude's, unscreened. All electrons are taken to have one mean free path λ, which isn't calculated. Correlations that make electrons heavier are left out."], "values": {"plasma_frequency_eV": 4.98, "rms_fermi_velocity_1e5_m_per_s": 7.34, "resistivity_times_mean_free_path_1e-16_ohm_m2": 15.3, "lowest_plasma_frequency_eV": 4.05, "highest_plasma_frequency_eV": 5.38, "resistivity_times_mean_free_path_along_best_axis_1e-16_ohm_m2": 13.1, "resistivity_times_mean_free_path_along_worst_axis_1e-16_ohm_m2": 23.3}, "structure": {"cell": {"a": 4.475, "c": 10.562}, "sites": [["Sr", "2g", 0, 0.5, 0.2484], ["Au", "1a", 0, 0, 0], ["Au", "1b", 0.5, 0.5, 0], ["Au", "2g", 0, 0.5, 0.623], ["Ge", "1c", 0.5, 0.5, 0.5], ["Ge", "2g", 0, 0.5, 0.8666], ["Si", "1d", 0, 0, 0.5]], "relaxed_in": "r²SCAN", "starting_structure": "a calculated one from the Alexandria database"}, "ground_state": {"method": "r²SCAN", "program": "dft", "energy_above_hull_meV_per_atom": 37, "magnetic_order": "none"}, "notes_on_the_results": {"notes": ["The plasma frequency is 5.38 eV in the ab plane and 4.05 along c, with a root mean square of 4.98. On their own k-mesh, these sums have 0.37 states per eV and atom at the Fermi level.", "The resistivity times λ is 13.1 × 10⁻¹⁶ Ω m² in the ab plane and 23.3 along c, with a harmonic mean of 15.3."]}, "run_times": {"this_property": ["r²SCAN single point with band energies (10 atoms, 200 k-points, bands at 50 k-points): 28 s on 4 vCPUs (AMD EPYC).", "r²SCAN single point with band energies, 6 runs (10 atoms, 200 k-points): from 19 s (bands at 105 k-points) to 35 s (bands at 320 k-points) on 16 vCPUs, summing to 2.8 min.", "BoltzTraP2, band interpolation and Boltzmann transport, 4 runs (10 atoms, 5 bands): from 11 s (252 irreducible k-points) to 15 s (654 irreducible k-points) on 4 vCPUs (AMD EPYC), summing to 52 s.", "Together these used 51 vCPU-minutes."]}}